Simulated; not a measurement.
{"formula": "HfZrSi2", "space_group": "Pmc2_1", "property": "electric field gradients and quadrupole couplings", "method": {"name": "r²SCAN", "program": "dft", "known_error": "In our tests on 74 crystals, 83 quadrupole couplings of various elements lay typically 10% from the measured ones, and within 25% four times in five, though small ones can be far off."}, "notes": ["The gradients are for atoms at rest. Vzz is the tensor's principal value of largest size. A coupling is the size of eQVzz/h, for the isotope's tabulated quadrupole moment Q (Stone, IAEA, INDC(NDS)-0833, 2021). A site's number counts its element's sites in the structure's order.", "Spin–orbit coupling is left out, which can move the gradients at and beside Hf. In our tests it moved some heavy elements' by next to nothing, and Bi's in Bi₂Se₃ by over half."], "caution": "Some of these results are doubtful; see the notes after them.", "structure": {"cell": {"a": 3.779, "b": 5.273, "c": 6.94}, "sites": [["Hf", "2a", 0, 0.1247, 0], ["Zr", "2b", 0.5, 0.3753, 0.3507], ["Si", "2a", 0, 0.3873, 0.6325], ["Si", "2b", 0.5, 0.111, 0.7185]], "relaxed_in": "r²SCAN", "starting_structure": "a calculated one from the Alexandria database"}, "values": {"sites": {"Hf": {"Vzz_1e21_V_per_m2": -3.7, "asymmetry": 0.28, "Vzz_axis": "towards a neighbouring Si", "isotope": "177Hf", "quadrupole_coupling_size_MHz": 302, "highest_NQR_line_MHz": 64.2}, "Zr": {"Vzz_1e21_V_per_m2": -1.72, "asymmetry": 0.01, "isotope": "91Zr", "quadrupole_coupling_size_MHz": 7.32, "highest_NQR_line_MHz": 2.2}, "Si1": {"Vzz_1e21_V_per_m2": -1.88, "asymmetry": 0.12}, "Si2": {"Vzz_1e21_V_per_m2": -1.83, "asymmetry": 0.06}}}, "ground_state": {"method": "r²SCAN", "program": "dft", "energy_above_hull_meV_per_atom": 2, "magnetic_order": "none"}, "notes_on_the_results": {"notes": ["At Zr, Si1 and Si2, a coarser mesh of k-points may change the gradient by up to a quarter, or by 0.04 × 10²¹ V/m² where it is small."]}, "run_times": {"this_property": ["r²SCAN single point with electric field gradients, 2 runs (8 atoms): 16 s (1,386 k-points) and 27 s (2,816 k-points) on 16 vCPUs (AMD EPYC)."]}}